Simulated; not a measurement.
{"formula": "Cr3Te4", "space_group": "C2/m", "property": "shifts of the vibrations at Γ with pressure", "method": {"name": "harmonic modes at Γ, from force constants by displacements in r²SCAN+rVV10, in cells with 2% less and more volume, with the shape and atoms relaxed, in the same magnetic order", "program": "The DFT code, with our own scripts for the modes and their slopes", "known_error": "In our only test on a metal, Sb, the slope was nearly twice the measured one, while in 14 insulators without moments, half of 62 measured slopes, all under 10 cm⁻¹ per GPa, were met within 0.4."}, "notes": ["A Grüneisen parameter is −d ln ν/d ln V, and a slope is that times the frequency over the bulk modulus, both at zero pressure and 0 K.", "In our tests, two codes' Grüneisen parameters differed by up to 0.15 for lines above 170 cm⁻¹, and mostly by up to 0.4 for those from 90 to 150, and none under 90 was compared. For a line near 90 cm⁻¹ that pressure softens fast, they were −5.9 and −4.4.", "In our tests on 20 non-magnetic metals in r²SCAN, 1.5 times the k-points along each axis changed the highest line's Grüneisen parameter by 3% or less in 18, and by 10 and 14% in the other two.", "The cell's angles change too, so the axes' changes needn't add up to the volume's.", "The k-points can move a metal's low modes far: in our tests a denser mesh raised one by half in one metal, and made a large imaginary one real in another.", "The values leave out spin–orbit coupling.", "The remaining notes are on the crystal's structure and ground state.", "r²SCAN+rVV10 can give a metal moments that are too large, or that the real one lacks, and can choose the wrong order.", "r²SCAN's large moments on Cr made several metals' volumes over 5% too large in our tests."], "caution": "Some of these results are doubtful; see the notes after them.", "structure": {"cell": {"a": 14.118, "b": 3.978, "c": 6.936, "beta": 118.01}, "sites": [["Cr", "2a", 0, 0, 0], ["Cr", "4i", 0.2592, 0, 0.2778], ["Te", "4i", 0.1209, 0, 0.4532], ["Te", "4i", 0.367, 0, 0.0267]], "relaxed_in": "r²SCAN+rVV10", "starting_structure": "a calculated one from the Materials Project"}, "values": {"highest_mode_slope_cm-1_per_GPa": 5.0, "highest_mode_gruneisen_parameter": 1.21, "least_gruneisen_parameter_of_modes_from_50_cm-1": 0.1, "modes": [{"frequency_cm-1": 76, "symmetry": "Ag", "allowed_in": "Raman", "gruneisen_parameter": 0.7, "slope_cm-1_per_GPa": 1.0, "kinetic_energy_and_motion": "Te 90%"}, {"frequency_cm-1": 77, "symmetry": "Bg", "allowed_in": "Raman", "gruneisen_parameter": 0.1, "slope_cm-1_per_GPa": 0.2, "kinetic_energy_and_motion": "Te 81%, Cr 19%"}, {"frequency_cm-1": 90, "symmetry": "Au", "allowed_in": "infrared", "gruneisen_parameter": 1.1, "slope_cm-1_per_GPa": 1.8, "kinetic_energy_and_motion": "Te 82%, Cr 18%"}, {"frequency_cm-1": 93, "symmetry": "Bu", "allowed_in": "infrared", "gruneisen_parameter": 1.2, "slope_cm-1_per_GPa": 2.0, "kinetic_energy_and_motion": "Te 92%"}, {"frequency_cm-1": 103, "symmetry": "Ag", "allowed_in": "Raman", "gruneisen_parameter": 1.5, "slope_cm-1_per_GPa": 2.8, "kinetic_energy_and_motion": "Te 89%"}, {"frequency_cm-1": 111, "symmetry": "Bg", "allowed_in": "Raman", "gruneisen_parameter": 1.9, "slope_cm-1_per_GPa": 3.7, "kinetic_energy_and_motion": "Te 100%"}, {"frequency_cm-1": 118, "symmetry": "Ag", "allowed_in": "Raman", "gruneisen_parameter": 1.4, "slope_cm-1_per_GPa": 2.8, "kinetic_energy_and_motion": "Te 96%"}, {"frequency_cm-1": 123, "symmetry": "Bu", "allowed_in": "infrared", "gruneisen_parameter": 0.9, "slope_cm-1_per_GPa": 1.9, "kinetic_energy_and_motion": "Te 86%"}, {"frequency_cm-1": 134, "symmetry": "Ag", "allowed_in": "Raman", "gruneisen_parameter": 1.5, "slope_cm-1_per_GPa": 3.6, "kinetic_energy_and_motion": "Te 95%"}, {"frequency_cm-1": 167, "symmetry": "Bu", "allowed_in": "infrared", "gruneisen_parameter": 2.0, "slope_cm-1_per_GPa": 6.0, "kinetic_energy_and_motion": "Cr 92%; stretches Cr–Te"}, {"frequency_cm-1": 169, "symmetry": "Au", "allowed_in": "infrared", "gruneisen_parameter": 2.3, "slope_cm-1_per_GPa": 6.9, "kinetic_energy_and_motion": "Cr 82%, Te 18%; stretches Cr–Te"}, {"frequency_cm-1": 189, "symmetry": "Bu", "allowed_in": "infrared", "gruneisen_parameter": 1.94, "slope_cm-1_per_GPa": 6.5, "kinetic_energy_and_motion": "Cr 72%, Te 28%; stretches Cr–Te"}, {"frequency_cm-1": 197, "symmetry": "Bg", "allowed_in": "Raman", "gruneisen_parameter": 1.25, "slope_cm-1_per_GPa": 4.4, "kinetic_energy_and_motion": "Cr 81%, Te 19%; stretches Cr–Te"}, {"frequency_cm-1": 201, "symmetry": "Ag", "allowed_in": "Raman", "gruneisen_parameter": 1.29, "slope_cm-1_per_GPa": 4.6, "kinetic_energy_and_motion": "Cr 83%, Te 17%; stretches Cr–Te"}, {"frequency_cm-1": 204, "symmetry": "Au", "allowed_in": "infrared", "gruneisen_parameter": 1.23, "slope_cm-1_per_GPa": 4.5, "kinetic_energy_and_motion": "Cr 77%, Te 23%; stretches Cr–Te"}, {"frequency_cm-1": 204, "symmetry": "Bu", "allowed_in": "infrared", "gruneisen_parameter": 1.48, "slope_cm-1_per_GPa": 5.3, "kinetic_energy_and_motion": "Cr 76%, Te 24%; stretches Cr–Te"}, {"frequency_cm-1": 219, "symmetry": "Ag", "allowed_in": "Raman", "gruneisen_parameter": 1.09, "slope_cm-1_per_GPa": 4.2, "kinetic_energy_and_motion": "Cr 86%; stretches Cr–Te"}, {"frequency_cm-1": 233, "symmetry": "Bu", "allowed_in": "infrared", "gruneisen_parameter": 1.21, "slope_cm-1_per_GPa": 5.0, "kinetic_energy_and_motion": "Cr 92%; stretches Cr–Te"}], "bulk_modulus_GPa": 56, "percent_change_of_axes_for_1_percent_of_volume": {"a": 0.41, "b": 0.28, "c": 0.32}}, "measured": ["Measured: bulk modulus 43 GPa (powder, synchrotron XRD in diamond anvil cell to 30 GPa)."], "ground_state": {"method": "r²SCAN+rVV10", "program": "dft", "energy_above_hull_meV_per_atom": 0, "magnetic_order": "ferromagnetic"}, "notes_on_the_results": {"notes": ["If it's really a metal, free electrons largely hide the infrared lines.", "A separate calculation of its harmonic spectrum, by frozen waves, found no imaginary mode at its own wavevectors."]}, "run_times": {"this_property": ["r²SCAN+rVV10 relaxation in a fixed cell, 7 runs (7 atoms, 512 k-points, spin-polarised): from 21 s (2 steps) to 44 s (3 steps) on 16 vCPUs (AMD EPYC), summing to 3.7 min.", "r²SCAN+rVV10 finite-difference Γ-point phonons with their ground state, 3 runs (7 atoms, 512 k-points, spin-polarised): 7.9 to 8.6 min each on 16 vCPUs (AMD EPYC), summing to 25 min.", "Together these used 7.5 vCPU-hours."]}}